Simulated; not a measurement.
{"formula": "Cs3YAc2O6", "space_group": "C2/m", "property": "effective masses", "method": {"name": "r²SCAN without spin–orbit coupling or phonons, as the bare bands' conductivity masses, averaged over each edge's carriers at 300 K", "program": "The DFT code and BoltzTraP2 26.3.1", "known_error": "In our tests against HSE06 with spin–orbit coupling, r²SCAN's mean masses were 8% off for the electrons of 12 semiconductors and 13% off for the holes of nine, which were mostly too light."}, "notes": ["A carrier's mass is the harmonic mean over directions.", "The distance to the next band is the least at one k-point, among the states within 0.1 eV of the edge.", "Spin–orbit coupling on its heavy atoms can change the masses markedly.", "Coordinates of k are in the reciprocal axes of the conventional cell.", "The remaining notes are on the crystal's structure and ground state.", "The gap in r²SCAN is typically 20 to 30% too narrow, by our tests.", "With spin–orbit coupling a gap in r²SCAN is usually too narrow, so it needn't be nearer the real one than the gap without."], "values": {"electron_mass_mₑ": 0.55, "electron_masses_by_direction_mₑ": {"along b": 0.47, "at 7° from the normal to the bc plane": 0.51, "at 7° from c": 0.72}, "electron_density_of_states_mass_mₑ": 1.0, "effective_density_of_conduction_states_at_300_K_per_cm3": 2.7e+19, "conduction_bottom_at": "zone-boundary point k = (0, 1, 0)", "distance_to_the_next_conduction_band_eV": 0.99, "hole_mass_mₑ": 2.9, "hole_masses_by_direction_mₑ": {"at 15° from [10−1]": 1.6, "along b": 3.9, "at 9° from [101]": 5.9}, "hole_density_of_states_mass_mₑ": 9.6, "effective_density_of_valence_states_at_300_K_per_cm3": 7.5e+20, "valence_top_at": "near k = (0.42, 0, 0.31)", "distance_to_the_next_valence_band_eV": 0.0}, "structure": {"cell": {"a": 6.534, "b": 11.312, "c": 7.246, "beta": 107.39}, "sites": [["Cs", "2a", 0, 0, 0], ["Cs", "4g", 0, 0.3362, 0], ["Y", "2d", 0, 0.5, 0.5], ["Ac", "4h", 0, 0.1669, 0.5], ["O", "4i", 0.2467, 0, 0.6725], ["O", "8j", 0.2121, 0.3448, 0.6707]], "relaxed_in": "r²SCAN", "starting_structure": "a calculated one from the Alexandria database"}, "ground_state": {"method": "r²SCAN", "program": "dft", "energy_above_hull_meV_per_atom": 15, "magnetic_order": "none"}, "run_times": {"this_property": ["r²SCAN single point with band energies, 2 runs (12 atoms, 36 k-points): 11 s (bands at 1 k-point) and 24 s (bands at 63 k-points) on 4 vCPUs (Intel Xeon).", "r²SCAN single point with band energies, 5 runs (12 atoms, 36 k-points): from 10 s (bands at 150 k-points) to 22 s (bands at 320 k-points) on 16 vCPUs (Intel Xeon), summing to 89 s.", "BoltzTraP2, band interpolation and Boltzmann transport (12 atoms, 7 bands, 727 irreducible k-points): 22 s on 4 vCPUs (AMD EPYC).", "Together these used 28 vCPU-minutes."]}}